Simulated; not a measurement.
{"formula": "Ba2EuI6", "space_group": "P-62m", "property": "Mössbauer parameters", "of": {"nucleus": "151Eu"}, "method": {"name": "r²SCAN+rVV10", "program": "dft", "known_error": "In our tests its isomer shifts missed 26 measured ones by 1.3 mm/s on average, of a range of 14."}, "notes": ["The parameters are for atoms at rest. Velocities are for the γ ray of 21.54 keV. The coupling is eQVzz, for the ground level's tabulated quadrupole moment Q of +903 mb (Stone, IAEA, INDC(NDS)-0833, 2021).", "The isomer shift is against EuF₃, from the density at the nucleus by a straight line that is fitted to the measured shifts of 26 sites. It spreads the shifts of Eu(II) about half as widely again as they are measured. For Eu(III) it has held only in oxides and a fluoride. Beside Cl and Br, r²SCAN left that ion partly divalent, and its shift 4 mm/s too low. We haven't compared this nucleus's calculated couplings with measured ones.", "Spin–orbit coupling is left out, which can move the gradients at and beside Eu and I. In our tests it moved some heavy elements' by next to nothing, and Bi's in Bi₂Se₃ by over half.", "The gradients are those of the magnetic state, whose order, uneven filling of the orbitals or slight distortion can give a site a gradient or an asymmetry that the structure's symmetry forbids.", "The line was fitted to shifts from −13.6 to +0.8 mm/s, so one outside that range may be further off.", "The remaining notes are on the crystal's structure and ground state.", "r²SCAN can make the volume of a compound of divalent Eu 5% too small.", "r²SCAN puts europium's filled 4f states too high, so the real gap may be much wider than r²SCAN's.", "With spin–orbit coupling a gap in r²SCAN+rVV10 is usually too narrow, so it needn't be nearer the real one than the gap without.", "r²SCAN+rVV10 can choose the wrong magnetic order, or give one to a crystal that really has none."], "caution": "The crystal's structure or ground state is in some doubt; see the notes after the results.", "values": {"sites": {"Eu": {"isomer_shift_mm_per_s": -14.6, "quadrupole_coupling_mm_per_s": -8.13, "Vzz_1e21_V_per_m2": -6.47, "asymmetry": 0, "Vzz_axis": "along c"}}}, "structure": {"cell": {"a": 9.116, "c": 4.914}, "sites": [["Ba", "2c", "1/3", "2/3", 0], ["Eu", "1b", 0, 0, 0.5], ["I", "3f", 0.2491, 0, 0], ["I", "3g", 0.5947, 0, 0.5]], "relaxed_in": "r²SCAN+rVV10", "starting_structure": "a calculated one from the Alexandria database"}, "ground_state": {"method": "r²SCAN+rVV10", "program": "dft", "energy_above_hull_meV_per_atom": 0, "magnetic_order": "ferromagnetic", "kind_of_order_is_decided_in_this_method": false}, "notes_on_the_results": {"notes": ["No hyperfine field is given, since in our tests at Eu and Gd its contact part was 3 to 8 times the whole measured field.", "The remaining notes are on the crystal's structure and ground state.", "Learned potentials relaxed some other structures of this formula and put them higher, and DFT didn't calculate them, so one may still be lower.", "The magnetic order is undecided, since the lowest states are too close to rank with confidence."]}, "run_times": {"this_property": ["r²SCAN+rVV10 single point with electric field gradients (9 atoms, 128 k-points, spin-polarised): 2.4 min on 4 vCPUs (Intel Xeon)."]}}